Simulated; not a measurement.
{"formula": "BiMg2O2(PO4)", "space_group": "Cmcm", "property": "Seebeck coefficient against doping and temperature", "of": {"carriers": "electrons"}, "method": {"name": "Boltzmann equation at a constant relaxation time, on HSE06's bands with spin–orbit coupling, as our own script fitted them to its levels and r²SCAN's", "program": "The DFT code and BoltzTraP2 26.3.1"}, "notes": ["BoltzTraP2 interpolated the bands from 272 k-points that symmetry leaves distinct, and misses further points near the edges by about 2 meV.", "Each mass is that of one parabolic band with as many electrons and the same conductivity or Seebeck coefficient.", "While one sign of carrier conducts, the coefficient depends on how the relaxation time changes with energy, and not on its length. The second set of values has scattering in proportion to the density of states, which in doped crystals missed measurements by more, nearly always falling short, and sometimes had the wrong sign.", "The highest power factor is sought among the dopings of 10¹⁷ to 10²¹ per cm³ that give the coefficient the carriers' own sign, and leave the Fermi level within 0.5 eV of the gap.", "Doping only moves the Fermi level in the static crystal's bands, which is crude at 10²¹ per cm³. Phonon drag and polarons are left out, and whether the crystal can be so doped or so heated isn't calculated.", "The remaining notes are on the crystal's structure and ground state.", "With spin–orbit coupling a gap in r²SCAN is usually too narrow, so it needn't be nearer the real one than the gap without."], "caution": "Some of these results are doubtful; see the notes after them.", "structure": {"cell": {"a": 7.802, "b": 11.939, "c": 5.285}, "sites": [["Bi", "4c", 0, 0.0969, 0.25], ["Mg", "8g", 0.1954, 0.4037, 0.25], ["P", "4c", 0, 0.698, 0.25], ["O", "8e", 0.1712, 0, 0], ["O", "8f", 0, 0.3764, 0.5079], ["O", "8g", 0.1622, 0.7691, 0.25]], "relaxed_in": "r²SCAN", "starting_structure": "a calculated one from the Materials Project"}, "values": {"net_doping_per_cm3": [1e+18, 1e+19, 1e+20, 1e+21], "seebeck_coefficient_microvolt_per_K": {"300 K": [-604, -406, -210, -47], "600 K": [-668, -470, -272, -82], "900 K": [-700, -502, -303, -106]}, "seebeck_coefficient_with_scattering_by_density_of_states_microvolt_per_K": {"300 K": [-581, -384, -192, -45], "600 K": [-654, -456, -259, -85], "900 K": [-695, -497, -300, -114]}, "seebeck_coefficient_by_axis_microvolt_per_K": {"a": {"300 K": [-592, -394, -196, -18], "600 K": [-640, -442, -243, -39], "900 K": [-663, -464, -265, -54]}, "b": {"300 K": [-609, -412, -224, -55], "600 K": [-683, -485, -287, -72], "900 K": [-699, -500, -300, -79]}, "c": {"300 K": [-608, -410, -214, -52], "600 K": [-674, -476, -279, -90], "900 K": [-708, -510, -311, -114]}}, "conductivity_over_relaxation_time_1e18_per_ohm_m_s": {"300 K": [0.025, 0.25, 2.5, 21], "600 K": [0.023, 0.23, 2.3, 20], "900 K": [0.021, 0.21, 2.1, 19]}, "conductivity_over_relaxation_time_by_axis_1e18_per_ohm_m_s": {"a": {"300 K": [0.018, 0.18, 1.7, 9.9], "600 K": [0.014, 0.14, 1.3, 8.4], "900 K": [0.011, 0.11, 1.1, 7.0]}, "b": {"300 K": [0.0014, 0.014, 0.14, 1.8], "600 K": [0.0015, 0.015, 0.15, 1.5], "900 K": [0.0014, 0.014, 0.14, 1.3]}, "c": {"300 K": [0.056, 0.56, 5.5, 51], "600 K": [0.053, 0.53, 5.3, 50], "900 K": [0.051, 0.51, 5.1, 48]}}, "fermi_level_above_the_conduction_band_bottom_eV": {"300 K": [-0.12, -0.06, 0.0, 0.15], "600 K": [-0.29, -0.17, -0.05, 0.15], "900 K": [-0.48, -0.3, -0.11, 0.13]}, "conductivity_mass_in_electron_masses": {"300 K": [1.1, 1.1, 1.1, 1.3], "600 K": [1.2, 1.2, 1.2, 1.4], "900 K": [1.3, 1.3, 1.3, 1.5]}, "seebeck_mass_in_electron_masses": {"300 K": [2.4, 2.4, 2.3, 1.6], "600 K": [1.9, 1.9, 1.9, 1.4], "900 K": [1.7, 1.6, 1.6, 1.3]}, "highest_power_factor_over_relaxation_time_1e10_W_per_m_K2_s": {"300 K": 11, "600 K": 21, "900 K": 27}, "doping_at_that_power_factor_per_cm3": {"300 K": 2e+20, "600 K": 3e+20, "900 K": 4e+20}, "seebeck_coefficient_at_that_power_factor_microvolt_per_K": {"300 K": -166, "600 K": -174, "900 K": -181}, "gap_of_these_bands_eV": 4.63}, "ground_state": {"method": "r²SCAN", "program": "dft", "energy_above_hull_meV_per_atom": 0, "magnetic_order": "none"}, "notes_on_the_results": {"notes": ["The bands are r²SCAN's, corrected by a fit to HSE06's own levels at 66 k-points. Near the edges the fit misses a point that is left out of it by about 24 meV, on average.", "The bands have a gap of 4.63 eV, against a gap of 3.85 eV in r²SCAN with spin–orbit coupling.", "Within 0.3 eV of their bottom, the conduction bands have minima at the zone-boundary point k = (0.5, 0.5, 0) (one valley). Here k is in the reciprocal axes of the conventional cell. Near the valence band's top the fit misses one of HSE06's own levels by 91 meV. Valleys with a barrier of under 15 meV between them count as one.", "The values without an axis are for grains of all orientations side by side. It can conduct under 5% as well along b as it does at best, so the coefficient there is of little use.", "The remaining notes are on the crystal's structure and ground state.", "Without spin–orbit coupling, a wide gap in r²SCAN of an oxide of Bi is typically within about 10% of the measured edge of absorption."], "on_the_method": {"known_error": "In our only tests with gaps over 1 eV in r²SCAN, on three oxides and TiCoSb, whose gaps reach 2.2 eV, it fell short of all 14 measured coefficients, typically by a third."}}, "run_times": {"this_property": ["r²SCAN+SOC single point with band energies, 6 runs (20 atoms, 48 k-points): from 16 s (bands at 12 k-points) to 34 s (bands at 67 k-points) on 16 vCPUs (AMD EPYC), summing to 2.8 min.", "Gaussian-process model of a hybrid's correction to the bands, 5 runs: 2 to 4 s each on 4 vCPUs (AMD EPYC), summing to 13 s.", "HSE06+SOC single point with band energies, 9 runs (20 atoms, 36 k-points, bands at 6 k-points, light settings): 96 s to 3.0 min each on 32 vCPUs (AMD EPYC), summing to 16 min.", "BoltzTraP2, band interpolation and Boltzmann transport (20 atoms, 12 bands, 272 irreducible k-points): 7 s on 4 vCPUs (AMD EPYC).", "BoltzTraP2, band interpolation and search for valleys (20 atoms, 12 bands, 272 irreducible k-points): 4 s on 4 vCPUs (AMD EPYC).", "Together these used 9.5 vCPU-hours."]}}